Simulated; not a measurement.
{"formula": "GeO2", "space_group": "P4_2/mnm", "property": "the elastic constants, and the bulk, shear and Young's moduli", "method": {"name": "small strains, starting from the crystal as relaxed in revPBE+D3", "program": "our DFT code", "run_in": "revPBE+D3", "as_run": ["Our DFT code strained the relaxed crystal, in revPBE+D3."], "by_quantity": ["bulk modulus: revPBE+D3, Hill's mean"], "in_general": "The cell is strained slightly along each independent direction, its atoms are relaxed, and the elastic constants are read from the stresses, in the ground state's own method and magnetic order. The moduli are Hill's means for a dense polycrystal at 0 K. They say how a perfect crystal gives at first, and nothing of when it yields or breaks. Our DFT code, VASP or ABINIT gives the forces and stresses, and our own scripts fit the constants to them. Outside our DFT code they also relax the atoms, and they correct VASP's stress for its cutoff."}, "notes": ["Our DFT code strained the relaxed crystal, in revPBE+D3."], "structure": {"cell": {"a": 4.451, "c": 2.9}, "sites": [["Ge", "2a", 0, 0, 0], ["O", "4f", 0.3061, 0.3061, 0]], "relaxed_in": "revPBE+D3", "starting_structure": "a measured one from the Crystallography Open Database"}, "values": {"bulk_modulus_in_GPa": 217, "shear_modulus_in_GPa": 125, "Young's_modulus_in_GPa": 316}, "notes_on_the_results": {"notes": ["Elastic constants in GPa (atoms relaxed under strains of about 1%, x along a and y in the plane of a and b): C₁₁ = 271, C₁₂ = 169, C₁₃ = 155, C₃₃ = 511, C₄₄ = 138, C₆₆ = 243.", "A polycrystal, by Hill's mean: bulk modulus 217 GPa, shear modulus 125 GPa, Young's modulus 316 GPa, Poisson's ratio 0.26."]}, "run_times": {"this_calculation": ["Our DFT code, revPBE+D3 relaxation in a fixed cell for the elastic constants, 5 runs (6 atoms, 300 k-points): from 2 s (1 step) to 12 s (4 steps) on 4 vCPUs, summing to 29 s."]}}